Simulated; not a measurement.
{"formula": "BaMg2Ti2O7", "space_group": "Imm2", "property": "surface energy and band edges", "of": {"face": "(0 1 0)", "terminations": ["O, with 2 Mg at 0.29 Å beneath it as cut", "TiO2, with BaO at 1.98 Å beneath it as cut"]}, "method": {"name": "r²SCAN on a slab, with HSE06 for the band edges that are marked so", "program": "dft", "known_error": "In our tests on ten faces, ionisation energies were on average 0.4 eV off in HSE06 and 0.8 in r²SCAN, and up to 1.1 and 1.7 too low (MgO), and seven faces' affinities 0.3 and 0.4 eV off on average, and up to 0.9 and 1.2; the surface energy is untested."}, "notes": ["The band edges are the crystal's own, and leave out the face's states in the gap, which either side may hold.", "The cut breaks 12.1 Mg–O (2.16 Å) and 6.0 Ti–O (1.96 Å) bonds per nm², for the two new faces together.", "The slab's two sides differ, so its energy and stress are their means, and any pair of numbers is in the order of the terminations.", "The slab is bare and stoichiometric. A learned potential (PET-OMat) chose its cut and starting positions, from which r²SCAN relaxed it, with its middle held. A reconstruction may have been missed.", "The remaining notes are on the crystal's structure and ground state.", "The gap in r²SCAN is typically 20 to 30% too narrow, by our tests."], "structure": {"cell": {"a": 3.991, "b": 16.661, "c": 4.143}, "sites": [["Ba", "2a", 0, 0, 0], ["Mg", "4d", 0, 0.25, 0.4732], ["Ti", "4d", 0, 0.3839, 0.0185], ["O", "2b", 0, 0.5, 0.9703], ["O", "4d", 0, 0.1206, 0.473], ["O", "4d", 0, 0.2671, 0.9686], ["O", "4d", 0, 0.3793, 0.4537]], "relaxed_in": "r²SCAN", "starting_structure": "a calculated one from the Alexandria database", "slab": {"atoms": 36, "thickness_A": 25.0, "surface_cell": {"a": 3.99, "b": 4.14, "gamma": 90.0}}}, "values": {"mean_surface_energy_J_per_m2": 1.22, "ionisation_energy_eV": [6.07, 6.41], "electron_affinity_eV": [3.38, 3.73], "ionisation_energy_hse06_eV": [6.75, 7.07], "electron_affinity_hse06_eV": [2.92, 3.24], "filled_surface_states_above_valence_top_eV": 0.61, "mean_tensile_surface_stress_averaged_over_directions_N_per_m": 3.1, "outer_atoms_move_out_from_slab_middle_A": [{"O": 0.07}, {"Ti": -0.06, "O": -0.04}]}, "ground_state": {"method": "r²SCAN", "program": "dft", "energy_above_hull_meV_per_atom": 28, "magnetic_order": "none"}, "notes_on_the_results": {"notes": ["Another cut of this face gives 1.29 J/m², as the mean of its two sides.", "Another cut of this face gives 1.41 J/m²."]}, "run_times": {"this_property": ["The learned potential PET-OMat, first guess at the structure, which DFT may not use (12 atoms): 13 s on 4 vCPUs (AMD EPYC).", "The learned potential PET-OMat, screening and relaxations of candidate slabs, 4 runs (at most 128 atoms): from 79 s (1 face) to 9.5 min (14 faces) on 16 vCPUs, summing to 14 min.", "r²SCAN relaxation in a fixed cell, 12 runs (cell with vacuum): from 10 s (24 atoms, 20 k-points, 6 steps) to 66 s (72 atoms, 4 k-points, 6 steps) on 16 vCPUs, summing to 6.0 min.", "r²SCAN single point, 17 runs (cell with vacuum): from 11 s (36 atoms, 30 k-points) to 2.9 min (120 atoms, 9 k-points) on 16 vCPUs, summing to 14 min.", "r²SCAN single point, 11 runs: from 9 s (24 atoms, 12 k-points, cell with vacuum) to 66 s (48 atoms, 8 k-points, cell with vacuum) on 4 vCPUs, summing to 6.3 min.", "r²SCAN single point with band energies, 6 runs (cell with vacuum): from 30 s (36 atoms, 30 k-points, bands at 39 k-points) to 6.6 min (120 atoms, 9 k-points, bands at 20 k-points) on 16 vCPUs, summing to 17 min.", "r²SCAN single point with band energies (12 atoms, 64 k-points, bands at 1 k-point): 12 s on 4 vCPUs (Intel Xeon).", "HSE06 single point with band energies (12 atoms, 64 k-points, bands at 2 k-points): 11 s on 16 vCPUs (AMD EPYC).", "HSE06 single point, 6 runs (cell with vacuum): from 16 s (24 atoms, 12 k-points) to 3.5 min (72 atoms, 4 k-points) on 16 vCPUs, summing to 8.6 min.", "Together these used 16 vCPU-hours.", "These runs were for 7 cuts of its faces together."]}}